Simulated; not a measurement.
{"formula": "Ba4YMn3O12", "space_group": "R-3m", "property": "surface energy and work function", "of": {"face": "(0 1 -1 2)", "termination": "BaO, with Ba at 0.85 Å beneath it as cut"}, "method": {"name": "r²SCAN on a slab", "program": "dft", "known_error": "In our r²SCAN tests on four faces of Fe and Ni, work functions were 0.25 to 1.0 eV too low, and Fe's mean surface energy matched measurement; other magnets' are untested."}, "notes": ["The slab was started in the crystal's magnetic order, and no other was tried at the face.", "The surface stress is rough: in our test on one face of a metal, it went from 0.8 to 1.9 N/m with the mesh and the thickness.", "The moments are sizes, for each element's outermost atoms, however deep those lie. Each is within a sphere whose radius is about 0.4 of its atom's shortest bond, so a change in that bond at the face changes the value by that alone.", "The cut breaks 27.5 Ba–O (2.82 to 3.05 Å) and 3.4 Mn–O (1.83 Å) bonds per nm², for the two new faces together.", "The slab's atoms weren't shaken in DFT, so any distortion that orders the orbitals at the face may have been missed. In our tests with a U on six faces whose ions have a choice of orbitals, shaking lowered two surface energies, by 12 and 23%.", "The slab is bare and stoichiometric. A learned potential (PET-OMat) chose its cut and starting positions, from which r²SCAN relaxed it. A reconstruction may have been missed, and no other thickness was tried.", "The remaining notes are on the crystal's structure and ground state.", "Without a U, r²SCAN can turn an insulating oxide or halide with moments into a metal.", "r²SCAN can give a metal moments that are too large, or that the real one lacks, and can choose the wrong order."], "caution": "Some of these results are doubtful; see the notes after them.", "values": {"surface_energy_J_per_m2": 0.98, "work_function_eV": 4.41, "tensile_surface_stress_averaged_over_directions_N_per_m": 0.7, "outer_atoms_move_out_from_slab_middle_A": {"Ba": -0.27, "O": -0.13}, "moment_within_spheres_of_topmost_atoms_μB": {"Mn": 2.18}, "their_moment_within_spheres_in_the_crystal_μB": {"Mn": 2.14}}, "structure": {"cell": {"a": 5.798, "c": 28.384}, "sites": [["Ba", "6c", 0, 0, 0.1311], ["Ba", "6c", 0, 0, 0.2825], ["Y", "3a", 0, 0, 0], ["Mn", "3b", 0, 0, 0.5], ["Mn", "6c", 0, 0, 0.4112], ["O", "18h", 0.1461, 0.8539, 0.4579], ["O", "18h", 0.154, 0.846, 0.6218]], "relaxed_in": "r²SCAN", "starting_structure": "a guess, made by putting other elements into another crystal's structure, and relaxing or resizing it with learned potentials", "slab": {"atoms": 80, "thickness_A": 19.0, "surface_cell": {"a": 5.81, "b": 10.01, "gamma": 90.0}}}, "ground_state": {"method": "r²SCAN", "program": "dft", "energy_above_hull_meV_per_atom": 21, "magnetic_order": "antiferromagnetic", "kind_of_order_is_decided_in_this_method": false}, "notes_on_the_results": {"notes": ["In r²SCAN+U (U = 1.7 eV on Mn) the crystal is a metal. Here it's relaxed and cut without the U, which our slabs keep only for closed shells, or for magnets with a clear gap. The slab's d or f electrons may still have settled in other orbitals than the crystal's, which isn't checked directly.", "The remaining notes are on the crystal's structure and ground state.", "The magnetic order is undecided, since the lowest states are too close to rank with confidence.", "In its magnetic order, a distortion strains the crystal by up to 0.5% and shifts atoms by up to 0.05 Å, which is averaged out in the structure that is given.", "The ground state's Fermi level lies about 0.1 eV below a gap of about 2.2 eV, with 2 holes between them for every 40 atoms. A functional without exact exchange, or a high symmetry, can spread out a carrier that the real crystal traps."]}, "run_times": {"this_property": ["The learned potential PET-OMat, first guess at the structure, which DFT may not use (40 atoms): 14 s on 4 vCPUs (Intel Xeon).", "The learned potential PET-OMat, screening and relaxations of candidate slabs, 6 runs: from 12 s (at most 96 atoms) to 7.8 min (at most 166 atoms, 7 faces) on 16 vCPUs, summing to 20 min.", "r²SCAN relaxation in a fixed cell, 3 runs (spin-polarised, cell with vacuum): from 14 min (80 atoms, 28 k-points, 8 steps) to 27 min (120 atoms, 16 k-points, 11 steps) on 16 vCPUs (Intel Xeon), summing to 56 min.", "r²SCAN relaxation in a fixed cell (120 atoms, 16 k-points, spin-polarised, cell with vacuum, 10 steps): 19 min on 32 vCPUs (Intel Xeon).", "r²SCAN single point, 7 runs (spin-polarised): from 2.2 min (40 atoms, 420 k-points) to 27 min (120 atoms, 30 k-points, cell with vacuum) on 16 vCPUs, summing to 80 min.", "r²SCAN single point with band energies, 2 runs (120 atoms, 30 k-points, bands at 14 k-points, spin-polarised, cell with vacuum): 14 to 32 min each on 16 vCPUs (Intel Xeon).", "Together these used 64 vCPU-hours.", "These runs were for 4 cuts of its faces together."]}}